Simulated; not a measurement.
{"formula": "Ba2PtAg", "space_group": "Amm2", "property": "relaxed structure and formation energy", "method": {"name": "r²SCAN", "program": "our DFT code", "known_error": "On alloys and other crystals with few anions or none in our tests, it missed measured formation enthalpies by 0.05 eV per atom and volumes by 1.5% on average. Its competing phases and elements may have used any of our builds. Put on one zero, their energies agreed within 0.13 meV per atom in nine of ten, but about one magnetic run in fifty ended in another state."}, "notes": ["A learned potential took the relaxation's first steps, and DFT finished it. No distortion of lower symmetry was looked for, except any that an order of spins or orbitals brings, so the crystal may be unstable against one.", "The values with spin–orbit coupling rest on a further run, with no atom moved. All the others leave it out. In our tests on six compounds, our DFT code and VASP differed by 0.01 eV per atom on average in the coupling's effect on the formation energy.", "The hull is built from a list of measured and predicted phases of these elements, in the same method. Most of those were relaxed by a learned potential and then loosely by DFT, which in a few left the potential's cell as it was.", "In our tests the cohesive energies of 22 transition metals missed by 0.4 eV per atom on average, and a compound carries its elements' errors in proportion.", "The states at the Fermi level are averaged over about 0.1 eV.", "A label such as Ba1 counts that element's sites, in the structure's order.", "The formation energy is relative to bcc Ba, fcc Pt and fcc Ag."], "caution": "Some of these results are doubtful; see the notes after them.", "structure": {"cell": {"a": 4.765, "b": 4.515, "c": 12.037}, "sites": [["Ba", "2a", 0, 0, 0], ["Ba", "2b", 0.5, 0, 0.2756], ["Pt", "2a", 0, 0, 0.7121], ["Ag", "2b", 0.5, 0, 0.5722]], "relaxed_in": "r²SCAN", "before_relaxation": {"source": "a calculated one, made by putting other elements into a structure from the Materials Project or the Crystallography Open Database and relaxing it with the learned potential PET-OMat", "space_group": "Amm2", "cell": {"a": 4.856, "b": 4.536, "c": 12.134}, "sites": [["Ba", "2a", 0, 0, 0], ["Ba", "2b", 0.5, 0, 0.2751], ["Pt", "2a", 0, 0, 0.709], ["Ag", "2b", 0.5, 0, 0.5722]]}}, "values": {"formation_energy_eV_per_atom": -0.564, "energy_above_hull_meV_per_atom": 39, "cohesive_energy_eV_per_atom": 3.72, "band_gap_eV": 0.0, "states_at_fermi_level_per_eV_per_atom": 0.59, "unenhanced_sommerfeld_coefficient_mJ_per_K2_per_mol_of_atoms": 1.39, "density_g_per_cm3": 7.41, "volume_Å3_per_atom": 32.37, "magnetic_order": "none", "formation_energy_with_spin_orbit_eV_per_atom": -0.531, "band_gap_with_spin_orbit_eV": 0.0, "states_at_fermi_level_with_spin_orbit_per_eV_per_atom": 0.6, "dimensions_of_bonding": 3, "is_polar": true, "nearest_neighbours_Å": {"Pt–Ag": 2.92, "Ba–Ag": 3.33}, "neighbours": {"Ba1": "4 Ag at 3.40 Å, 3 Pt (2 at 3.41 and 1 at 3.47 Å) and 6 Ba (2 at 4.08 and 4 at 4.25 Å)", "Ba2": "3 Ag (2 at 3.33 and 1 at 3.57 Å), 4 Pt at 3.37 Å and 6 Ba (2 at 4.08 and 4 at 4.25 Å)", "Pt": "2 Ag at 2.92 Å (109° apart) and 7 Ba (4 at 3.37, 2 at 3.41 and 1 at 3.47 Å)", "Ag": "2 Pt at 2.92 Å (109° apart) and 7 Ba (2 at 3.33, 4 at 3.40 and 1 at 3.57 Å)"}, "lowest_mixture_of_other_formulas": [{"formula": "BaAg2", "space_group": "P6/mmm", "share_of_atoms": 0.375, "formation_energy_eV_per_atom": -0.291, "structure_is_from": "the Materials Project"}, {"formula": "Ba2Pt", "space_group": "R-3m", "share_of_atoms": 0.375, "formation_energy_eV_per_atom": -0.723, "structure_is_from": "Alexandria"}, {"formula": "BaPt", "space_group": "P6_3/mmc", "share_of_atoms": 0.25, "formation_energy_eV_per_atom": -0.893, "structure_is_from": "the Materials Project"}], "energy_above_that_mixture_meV_per_atom": 39}, "notes_on_the_results": {"notes": ["Another structure of this formula, one from Alexandria in space group P2_1/m, lies 15 meV per atom below the crystal. That structure has a formation energy of −0.579 eV per atom and 32.5 Å³ per atom, and is listed with 8 atoms in its primitive cell. On its own mesh of k-points, that structure's gap is zero in r²SCAN.", "The BaAg₂ in the mixture lies 7 meV per atom below a measured form, which is in space group Imma (COD 2009180).", "No lower state came from starting with parallel spins."]}, "run_times": {"relaxation_and_ground_state": ["The learned potential PET-MAD, first guess at the structure, which DFT may not use (4 atoms): 18 s on 4 vCPUs (AMD EPYC).", "Our DFT code, r²SCAN single point, 4 runs (4 atoms): from 7 s (72 k-points, spin-polarised) to 25 s (270 k-points, spin-polarised, light settings) on 4 vCPUs, summing to 56 s.", "Our DFT code, r²SCAN relaxation (4 atoms, 320 k-points, 4 steps): 16 s on 4 vCPUs (AMD EPYC).", "Our DFT code, r²SCAN relaxation (4 atoms, 1,600 k-points, 6 steps): 21 s on 16 vCPUs (AMD EPYC).", "Our DFT code, r²SCAN single point with band energies (4 atoms, 320 k-points, bands at 268 k-points): 35 s on 4 vCPUs (Intel Xeon).", "Our DFT code, r²SCAN single point with density of states (4 atoms, 1,296 k-points): 38 s on 4 vCPUs (AMD EPYC).", "Our DFT code, r²SCAN+SOC single point with density of states (4 atoms, 1,296 k-points): 31 s on 16 vCPUs (AMD EPYC).", "Together these used 25 vCPU-minutes."]}}